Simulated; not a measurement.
{"formula": "Cd", "space_group": "P6_3/mmc", "property": "the elastic constants, and the bulk, shear and Young's moduli, in a hybrid", "method": {"name": "small strains in a hybrid, starting from the crystal as relaxed in HSEsol", "program": "dft", "run_in": "HSEsol", "as_run": ["The DFT code strained the relaxed crystal in HSEsol. Its stresses are corrected for a coarse k-mesh by runs of r²SCAN. r²SCAN has next to no gap there, so that correction is rough."], "by_quantity": ["bulk modulus: HSEsol, Hill's mean"], "in_general": "The crystal is strained slightly along each independent direction, in the hybrid that relaxed it and its own magnetic order. Each cell's atoms are relaxed on a coarse k-mesh, and r²SCAN's change of stress on a fine one corrects for that, except in a magnetic or correlated insulator, or where a strain nearly closes r²SCAN's gap. The moduli are Hill's means at 0 K. The DFT code relaxes the crystal and each strained cell's atoms, and gives the stresses. Our own scripts combine them and fit the constants."}, "caution": "Some of these results are doubtful; see the notes after them.", "values": {"bulk_modulus_in_GPa": 59, "shear_modulus_in_GPa": 31, "Young's_modulus_in_GPa": 79}, "structure": {"cell": {"a": 2.97, "c": 5.486}, "sites": [["Cd", "2c", "1/3", "2/3", 0.25]], "relaxed_in": "HSEsol", "starting_structure": "a measured one from the Crystallography Open Database"}, "notes_on_the_results": {"notes": ["The DFT code strained the relaxed crystal in HSEsol. Its stresses are corrected for a coarse k-mesh by runs of r²SCAN. r²SCAN has next to no gap there, so that correction is rough.", "Elastic constants in GPa (atoms relaxed under strains of about 2%, x along a and y in the plane of a and b): C₁₁ = 133, C₁₂ = 43.2, C₁₃ = 42.2, C₃₃ = 58.2, C₄₄ = 27.8.", "A polycrystal, by Hill's mean: bulk modulus 59.3 GPa, shear modulus 31.0 GPa, Young's modulus 79.2 GPa, Poisson's ratio 0.28.", "With 1,800 k-points on the coarse mesh in place of 1,183, the bulk and shear moduli are 58.6 and 29.4 GPa, and single strains' stiffnesses move by up to 16%.", "Held at the hybrid's lattice and not its own, and with its atoms relaxed, r²SCAN gives a bulk modulus of 63.0 GPa and a shear modulus of 26.2 GPa."], "on_the_method": {"caveats": ["With 1,800 k-points on the coarse mesh in place of 1,183, the bulk and shear moduli are 58.6 and 29.4 GPa, and single strains' stiffnesses move by up to 16%."]}}, "run_times": {"this_calculation": ["r²SCAN relaxation in a fixed cell for the elastic constants, 5 runs (2 atoms, 10,935 k-points): from 4 s (1 step) to 42 s (3 steps) on 16 vCPUs (AMD EPYC), summing to 86 s.", "HSEsol relaxation in a fixed cell for the elastic constants, 4 runs (2 atoms, 1,183 k-points): from 26 s (1 step) to 2.9 min (2 steps) on 16 vCPUs, summing to 4.6 min.", "r²SCAN single point for the elastic constants, 10 runs (2 atoms): from 2 s (1,183 k-points) to 8 s (1,800 k-points) on 4 vCPUs, summing to 47 s.", "r²SCAN single point for the elastic constants, 2 runs (2 atoms, 10,935 k-points): 8 to 14 s each on 16 vCPUs.", "HSEsol single point for the elastic constants, 4 runs (2 atoms, 1,800 k-points): 32 to 96 s each on 16 vCPUs (AMD EPYC), summing to 4.3 min.", "Together these used 2.9 vCPU-hours."]}}